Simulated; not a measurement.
{"formula": "C9H7FeO4", "space_group": "P-1", "property": "orbital make-up of the electronic states", "method": {"name": "r²SCAN+rVV10, with Löwdin's projections of the states", "program": "our DFT code", "known_error": "In our tests on 61 crystals, our DFT code and VASP agreed within 0.05 eV on a centre and 1 point on a share nine times in ten, but another choice of orbitals often changes a share by 10 to 60% of itself, and typically moves a centre by 0.1 eV, or by 0.3 for an early metal's d and 0.7 for a metal's p."}, "notes": ["Our DFT code projects the states on free atoms' orbitals, made orthogonal by Löwdin's method, and our own script averages over energy, so counts and shares are approximate.", "A shell's centre is the mean energy of the middle 80% of its filled states, over all its element's atoms, and its marks are the means around their 10% and 90% points. Its count includes its share of the bonds, so a formally empty shell has one too.", "Energies are from the valence-band top, and states are counted down to −12 eV. A shell may have gaps between its marks, so its centre is a mean and needn't be a level. Weight in a distant band can pull a mark far out, and the centre too.", "The shares of the highest filled and the lowest empty state are means over any states that are degenerate with them. Those within 0.3 eV can differ, since a flatter band nearby can outweigh that state.", "The rest of the states lies in shells that aren't named, such as most elements' outer s, or in no orbital, as between the atoms. Most metals' empty p shells aren't projected on, so their neighbours' counts and shares take in part of that weight.", "The remaining notes are on the crystal's structure and ground state.", "In a crystal of molecules, the gap in r²SCAN+rVV10 was typically 35 to 45% narrower than by G₀W₀ in our tests."], "caution": "Some of these results are doubtful; see the notes after them.", "values": {"filled_shells": {"Fe 3d": {"electrons_per_atom": 6.8, "centre_eV": -1.88, "lower_mark_eV": -6.3, "upper_mark_eV": -0.5}, "H 1s": {"electrons_per_atom": 0.7, "centre_eV": -6.72, "lower_mark_eV": -10.1, "upper_mark_eV": -4.1}, "C 2p": {"electrons_per_atom": 2.6, "centre_eV": -5.94, "lower_mark_eV": -9.7, "upper_mark_eV": -2.5}, "O 2p": {"electrons_per_atom": 4.4, "centre_eV": -5.4, "lower_mark_eV": -8.7, "upper_mark_eV": -1.9}}, "shares_within_0.3_eV_of_the_valence_band_top_percent": {"Fe 3d": 35, "C 2p": 33, "O 2p": 29, "the rest": 2}, "shares_within_0.3_eV_of_the_conduction_band_bottom_percent": {"Fe 3d": 50, "C 2p": 33, "O 2p": 9, "H 1s": 1, "the rest": 8}, "shares_of_the_highest_filled_state_percent": {"Fe 3d": 35, "C 2p": 33, "O 2p": 30, "the rest": 2}, "shares_of_the_lowest_empty_state_percent": {"Fe 3d": 49, "C 2p": 34, "O 2p": 9, "H 1s": 1, "the rest": 7}}, "structure": {"cell": {"a": 6.449, "b": 6.648, "c": 9.909, "alpha": 88.9, "beta": 87.16, "gamma": 74.06}, "sites": [["Fe", "2i", 0.0013, 0.4863, 0.3743], ["H", "2i", 0.1071, 0.4787, 0.8954], ["H", "2i", 0.178, 0.8014, 0.7539], ["H", "2i", 0.1693, 0.0342, 0.3948], ["H", "2i", 0.1719, 0.0232, 0.9816], ["H", "2i", 0.3845, 0.9538, 0.0977], ["H", "2i", 0.411, 0.8169, 0.942], ["H", "2i", 0.4512, 0.2607, 0.3473], ["C", "2i", 0.0038, 0.4215, 0.1715], ["C", "2i", 0.033, 0.7506, 0.7545], ["C", "2i", 0.1489, 0.1644, 0.3251], ["C", "2i", 0.1669, 0.6027, 0.4873], ["C", "2i", 0.1893, 0.2756, 0.6485], ["C", "2i", 0.2129, 0.4402, 0.2028], ["C", "2i", 0.2983, 0.8962, 0.0223], ["C", "2i", 0.3, 0.2815, 0.2992], ["C", "2i", 0.3247, 0.5899, 0.1476], ["O", "2i", 0.1918, 0.752, 0.0847], ["O", "2i", 0.3013, 0.6926, 0.4759], ["O", "2i", 0.3112, 0.1162, 0.6679], ["O", "2i", 0.4831, 0.4321, 0.8446]], "relaxed_in": "r²SCAN+rVV10", "starting_structure": "a measured one from the Crystallography Open Database"}, "ground_state": {"method": "r²SCAN+rVV10", "program": "our DFT code", "energy_above_hull_meV_per_atom": 270, "magnetic_order": "none"}, "notes_on_the_results": {"notes": ["What a shell has below the lowest energy that is counted, as in the 2s bands of N, O and F, is left out, so its count can be short. That limit may run through a band here, so the marks and centres of H 1s may depend on it."]}, "run_times": {"this_property": ["Our DFT code, r²SCAN+rVV10 single point with density of states (42 atoms, 48 k-points, 486-point k-mesh for the density of states): 85 s on 16 vCPUs (AMD EPYC)."]}}